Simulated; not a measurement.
{"formula": "Cs3Ag2Cl2F5", "space_group": "I4/mmm", "property": "band gap", "method": {"name": "HSE06, without phonons or spin–orbit coupling", "program": "dft", "known_error": "We have no test on such magnets, and in our tests on 44 magnetic insulators of 3d metals HSE06 missed the measured gap by 0.7 eV on average."}, "notes": ["Coordinates of k are in the reciprocal axes of the conventional cell.", "The remaining notes are on the crystal's structure and ground state.", "Without a U, r²SCAN can turn an insulating oxide or halide with moments into a metal.", "r²SCAN can give a metal moments that are too large, or that the real one lacks, and can choose the wrong order."], "values": {"band_gap_eV": 0.23, "gap_type": "indirect", "valence_top_at": "zone-boundary point k = (0.5, 0.5, 0.5)", "conduction_bottom_at": "Γ", "least_direct_gap_eV": 1.43, "least_direct_gap_at": "zone-boundary point k = (0.5, 0.5, 0.5)", "sizes_of_the_largest_moments_within_atomic_spheres_μB": {"Ag": 0.53, "Cl": 0.15}}, "structure": {"cell": {"a": 4.672, "c": 24.508}, "sites": [["Cs", "2a", 0, 0, 0], ["Cs", "4e", 0, 0, 0.1654], ["Ag", "4e", 0, 0, 0.4131], ["Cl", "4e", 0, 0, 0.3126], ["F", "2b", 0, 0, 0.5], ["F", "8g", 0, 0.5, 0.0849]], "relaxed_in": "r²SCAN", "starting_structure": "a calculated one from the Alexandria database"}, "ground_state": {"method": "r²SCAN", "program": "dft", "energy_above_hull_meV_per_atom": 40, "band_gap_eV": 0.0, "magnetic_order": "antiferromagnetic"}, "run_times": {"this_property": ["HSE06 single point with band energies, 3 runs (12 atoms, 64 k-points, spin-polarised): from 62 s (bands at 1 k-point) to 2.1 min (bands at 4 k-points) on 16 vCPUs (Intel Xeon), summing to 5.0 min.", "PBEsol+U single point, 2 runs (12 atoms, 9 k-points, spin-polarised): 8 to 9 s each on 4 vCPUs (Intel Xeon).", "PBEsol+U search for the lowest filling of the orbitals (12 atoms, 9 k-points, spin-polarised, light settings): 30 s on 4 vCPUs (Intel Xeon).", "Together these used 84 vCPU-minutes."]}}